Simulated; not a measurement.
{"formula": "Ti6ZnIn", "space_group": "P4/mmm", "property": "a calculation that gave no result", "of": {"calculation": "the spins' linear response", "settings": {"transition": "Néel", "functional": "r2SCAN"}}, "method": {"name": "the spins' linear response, for the crystal as relaxed in r²SCAN", "program": "dft"}, "notes": ["The remaining notes are on the crystal's structure and ground state.", "r²SCAN can give a metal moments that are too large, or that the real one lacks, and can choose the wrong order."], "caution": "The crystal's structure or ground state is in some doubt; see the notes after the results.", "structure": {"cell": {"a": 4.115, "c": 8.097}, "sites": [["Ti", "1a", 0, 0, 0], ["Ti", "1b", 0, 0, 0.5], ["Ti", "4i", 0, 0.5, 0.2405], ["Zn", "1c", 0.5, 0.5, 0], ["In", "1d", 0.5, 0.5, 0.5]], "relaxed_in": "r²SCAN", "starting_structure": "a calculated one from the Alexandria database"}, "ground_state": {"method": "r²SCAN", "program": "dft", "energy_above_hull_meV_per_atom": 24, "magnetic_order": "antiferromagnetic", "kind_of_order_is_decided_in_this_method": false}, "notes_on_the_results": {"notes": ["The calculation in r²SCAN gave no ordering temperature. The response couldn't be completed, as happens where a moment dies on the finer mesh or the state is unstable, so there are no values.", "The remaining notes are on the crystal's structure and ground state.", "The magnetic order is undecided, since the lowest states are too close to rank with confidence.", "Against the structure on which the magnetic orders were first compared, the lowest one's relaxation strains the crystal by up to 1.9%."]}, "run_times": {"this_calculation": ["r²SCAN single point (8 atoms, 100 k-points, spin-polarised, light settings): 13 s on 4 vCPUs (Intel Xeon).", "r²SCAN single point with exchange couplings, stopped by an error (8 atoms, 864 k-points, spin-polarised): 6.2 min on 16 vCPUs (AMD EPYC).", "Together these used 99 vCPU-minutes."]}}